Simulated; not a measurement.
{"formula": "Ba9In3O2", "space_group": "P-3m1", "property": "orbital make-up of the electronic states", "method": {"name": "r²SCAN, with Löwdin's projections of the states", "program": "our DFT code", "known_error": "In our tests on 61 crystals, our DFT code and VASP agreed within 0.05 eV on a centre and 1 point on a share nine times in ten, but another choice of orbitals often changes a share by 10 to 60% of itself, and typically moves a centre by 0.1 eV, or by 0.3 for an early metal's d and 0.7 for a metal's p."}, "notes": ["Our DFT code projects the states on free atoms' orbitals, made orthogonal by Löwdin's method, and our own script averages over energy, so counts and shares are approximate.", "A shell's centre is the mean energy of the middle 80% of its filled states, over all its element's atoms, and its marks are the means around their 10% and 90% points. Its count includes its share of the bonds, so a formally empty shell has one too.", "What a shell has below the lowest energy that is counted, as in the 2s bands of N, O and F, is left out, so its count can be short.", "Energies are from the Fermi level, and states are counted down to −12 eV, or −17 for Ba 5p and In 5s. A shell may have gaps between its marks, so its centre is a mean and needn't be a level. Weight in a distant band can pull a mark far out, and the centre too.", "Densities of states are of both spins, and are converged to about 5%, except beside narrow peaks and in dips. Those at the Fermi level are averaged over about 0.1 eV, so beside a steep edge they take in its tail.", "The rest of the states lies in shells that aren't named, such as most elements' outer s, or in no orbital, as between the atoms. Most metals' empty p shells aren't projected on, so their neighbours' counts and shares take in part of that weight.", "The empty d shell of Ba is projected on for the shares, and not for the counts.", "The d shell of Ba is wide enough to take in part of the neighbours' states, so its weight at the Fermi level can be too high.", "These states are calculated without spin–orbit coupling, which would split Ba 5p and In 5p.", "The remaining notes are on the crystal's structure and ground state.", "r²SCAN can give a metal moments that are too large, or that the real one lacks, and can choose the wrong order."], "values": {"filled_shells": {"Ba 5p": {"electrons_per_atom": 5.9, "centre_eV": -14.29, "lower_mark_eV": -14.8, "upper_mark_eV": -13.9}, "In 5s": {"electrons_per_atom": 1.7, "centre_eV": -4.64, "lower_mark_eV": -4.9, "upper_mark_eV": -4.1}, "In 5p": {"electrons_per_atom": 3.4, "centre_eV": -0.57, "lower_mark_eV": -1.2, "upper_mark_eV": -0.1}, "O 2p": {"electrons_per_atom": 5.3, "centre_eV": -4.13, "lower_mark_eV": -4.5, "upper_mark_eV": -3.8}}, "states_at_the_fermi_level_per_eV_per_atom": 0.95, "mean_states_per_eV_per_atom_in_ranges_from_the_fermi_level": {"−1.5 to 0 eV": 0.79, "−0.3 to 0 eV": 1.08, "0 to 0.3 eV": 0.48, "0 to 1.5 eV": 0.77}, "shares_at_the_fermi_level_percent": {"Ba 5d": 50, "In 5p": 44, "the rest": 6}, "states_at_the_fermi_level_per_eV_per_atom_of_its_element": {"Ba 5d": 0.73, "In 5s": 0.02, "In 5p": 1.93, "O 2p": 0.011}}, "structure": {"cell": {"a": 7.89, "c": 9.676}, "sites": [["Ba", "3e", 0.5, 0, 0], ["Ba", "6i", 0.1735, 0.8265, 0.3231], ["In", "1a", 0, 0, 0], ["In", "2d", "1/3", "2/3", 0.6642], ["O", "2d", "1/3", "2/3", 0.1674]], "relaxed_in": "r²SCAN", "starting_structure": "a calculated one from the Alexandria database"}, "ground_state": {"method": "r²SCAN", "program": "our DFT code", "energy_above_hull_meV_per_atom": 33, "magnetic_order": "ferromagnetic"}, "notes_on_the_results": {"notes": ["Within 1.5 eV of the Fermi level the density of states, per eV and atom and averaged over about 0.1 eV, is highest (1.21) at +1.40 eV. Within 1.5 eV of the Fermi level it is lowest (0.18) at +0.30 eV."]}, "run_times": {"this_property": ["Our DFT code, r²SCAN single point with density of states, 4 runs (14 atoms, 700-point k-mesh for the density of states, spin-polarised): from 1.9 min (384 k-points) to 4.5 min (100 k-points) on 16 vCPUs (AMD EPYC), summing to 13 min.", "Of these, the runs added for the analysis of the shells (methods run: r²SCAN) used 98 vCPU-minutes.", "Of these, the runs added for the analysis of the Fermi level (methods run: r²SCAN) used 1.7 vCPU-hours.", "A calculation may also rest on runs that weren't added for it."]}}